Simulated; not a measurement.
{"step": "CCHCHCHC* → CHCHC* + CHC*", "face": "Ru(10-11)", "about": "Part of a network of reactions for the thermal atomic layer deposition of Ru on itself. The slab was cut from the crystal at rev-vdW-DF2's lattice (a = 2.711, c = 4.276 Å), and is 6.5 Å thick, with its lowest 50% of atoms held. In rev-vdW-DF2 its surface energy is 10% above that of the lowest face that was tried, (0001). In rev-vdW-DF2's tests of this slab with Cl, CO and an adatom, a finer k-mesh than the energies' moved an energy of adsorption by up to 0.02 eV (1.0%), a wider cell (where the site was the same) by 0.008 eV (0.4%), and more held layers by 0.09 eV (4.8%), where the percentages are of those energies' mean size.", "method": "Plane-wave PAW DFT in our DFT code. rev-vdW-DF2 made the structures and vibrations, from starts that learned potentials proposed, and r²SCAN+rVV10, optB88-vdW and RPBE are single points on those structures. optB88-vdW is close kin to rev-vdW-DF2, so their agreement shows little, and RPBE has no dispersion, so it binds large fragments too weakly. A star marks what is adsorbed. Each fragment is alone in its cell on a clean face, where a film that grows is crowded and rough. Energies are electronic, with no zero-point energy unless they say so. The slab is Ru56, with its lowest 28 atoms held, in a cell of 0.93 nm² by 22.5 Å, with a dipole correction. Its k-mesh is 2×2 shifted for structures and 3×3 for energies, which are extrapolated from a Gaussian smearing of 0.2 eV. Each energy had a search for lower electronic states. rev-vdW-DF2's also tested for a magnet, and the other methods have spin only where it found one. Wavenumbers are with the slab held still, so by the reduced mass the stretch of a bond to one of its atoms is too low, by up to about half where that atom is much the lighter. Reactants and products are each at their lowest found, and apart, from runs that aren't among those timed here. Atoms count as bonded within 1.22 times the sum of their covalent radii plus 0.1 Å, and hollows of different stacking aren't told apart.", "search": "The learned potential PET-MAD began 18 scans and 40 guesses with the bonds half made, and refined the lowest, which it also tried at 24 other places. Another learned potential climbed from 32 copies of the lowest tops. DFT tried 2 of the lowest paths, and a lower one may exist. Moves between sites and conformers are taken to be faster than the step. One calculator jumped between all these structures, which is the likely cause of any warning on its trajectory's energy.", "known_errors": ["Against 15 barriers of small molecules on Ru, Rh, Ir and NiAl, derived from measurements (three are those of functionals that match molecular beams, one of them RPBE), the mean absolute error was 0.41 eV (46% of the mean size) in rev-vdW-DF2, 0.50 (55%) in r²SCAN+rVV10, 0.35 (39%) in optB88-vdW and 0.16 (18%) in RPBE. On average rev-vdW-DF2 put the 7 from the gas 0.56 eV (77%) too low, the 5 splittings on the surface 0.29 eV (31%) too low and the 3 recombinations 0.28 eV (22%) too high. In rev-vdW-DF2, 29 differences between them of over 0.2 eV (0.87 on average) were 58% off, and 86% had the right sign. So rev-vdW-DF2 missed our pass mark (0.2 eV and 25%, with differences under 50% off and 85% right in sign). RPBE met it. Trends between faces are barely tested. No measured case had a halogen, a precursor or a large ligand, or was on Mo or a silicide.", "A random 162 steps were searched again on PET-MAD alone, about three times as hard and from another seed. In rev-vdW-DF2 its top was over 0.1 eV lower (about 14% of a typical barrier) in 24, and that much higher in 11. Only 10 of the lower ones were converged saddles that lead to the products, and those were at most 0.5 eV lower.", "As a test of the program alone, VASP made r²SCAN+rVV10 single points on the same structures for 1099 steps of smaller fragments without spin. Its barriers differed from our DFT code's by a mean 0.004 eV (0.6% of their mean size), and by at most 0.03."], "outcome": "The top is a saddle that was converged on DFT's forces, with a negative curvature along its mode. DFT relaxations from its two sides gave the structures before and after it. Those could stop at 0.05 eV/Å, so either may be a shelf and no true minimum.", "top_above_the_reactants_eV": {"rev-vdW-DF2": 1.08, "r²SCAN+rVV10": 1.11, "optB88-vdW": 1.15, "RPBE": 1.16, "range": "0.08 eV, 7% of their mean size (0.07 eV without RPBE)"}, "reaction_energy_eV": {"rev-vdW-DF2": 0.07, "r²SCAN+rVV10": -0.02, "optB88-vdW": 0.23, "RPBE": 0.16, "range": "0.25 eV, 208% of their mean size (0.25 eV without RPBE)", "signs": "too near zero to tell"}, "rates": {"about": "By transition-state theory, at kT/h over the highest in free energy of the top and the two sides, with no tunnelling, diffusion or count of equivalent paths. Where two fragments meet, a constant is per site, and is to be multiplied by both coverages. The adsorbate's atoms vibrate harmonically on a rigid slab, with imaginary modes and those under 50 cm⁻¹ raised to that, which understates the entropy of what is loosely bound.", "°C": [200, 300, 400], "forward": {"rev-vdW-DF2_zero_point_change_to_the_top_eV": -0.1, "rev-vdW-DF2_prefactor_over_the_top_at_300_°C_per_s": "5.9e+12", "log10_rate_constant_per_s": {"rev-vdW-DF2": [2.3, 4.2, 5.5], "r²SCAN+rVV10": [2.0, 3.9, 5.3], "optB88-vdW": [1.5, 3.5, 5.0], "RPBE": [1.5, 3.5, 4.9], "range": [0.8, 0.7, 0.6], "range_without_RPBE": [0.8, 0.7, 0.5]}}, "backward": {"rev-vdW-DF2_zero_point_change_to_the_top_eV": 0.04, "rev-vdW-DF2_prefactor_over_the_top_at_300_°C_per_s": "2.1e+12", "log10_rate_constant_per_s": {"rev-vdW-DF2": [1.2, 3.1, 4.4], "r²SCAN+rVV10": [-0.1, 2.1, 3.6], "optB88-vdW": [2.1, 3.9, 5.1], "RPBE": [1.3, 3.2, 4.5], "range": [2.2, 1.8, 1.5], "range_without_RPBE": [2.2, 1.8, 1.5]}}}, "in_rev-vdW-DF2": {"apart": {"CCHCHCHC*": "C to 3 Ru; C to 1 Ru (×2); C to 4 Ru", "CHC*": "C to 4 Ru; C to 2 Ru", "CHCHC*": "C to 4 Ru; C to 2 Ru; C to 3 Ru"}, "along_the_path": {"before": {"eV_against_the_top_on_the_structures_mesh": -1.09, "parting_C4–C6_Å": 1.42, "bonded": "C to 3 Ru; C to 1 Ru (×2); C to 4 Ru"}, "top": {"eV_against_the_top_on_the_structures_mesh": 0.0, "parting_C4–C6_Å": 1.99, "bonded": "C to 3 Ru; C to 1 Ru; C to 2 Ru (×2); C to 4 Ru"}, "after": {"eV_against_the_top_on_the_structures_mesh": -0.41, "parting_C4–C6_Å": 2.69, "bonded": "C to 3 Ru (×2); C to 1 Ru; C to 2 Ru; C to 4 Ru"}}, "at_the_top": {"bonds_to_the_slab_Å": {"C1–Ru(s)": [2.0, 2.02, 2.1], "C2–Ru(s)": [2.19], "C4–Ru(s)": [2.12, 2.34], "C6–Ru(s)": [2.12, 2.27], "C8–Ru(s)": [1.99, 2.11, 2.26, 2.41]}, "own_bonds_Å": {"C1–C2": 1.43, "C2–H3": 1.1, "C2–C4": 1.45, "C4–H5": 1.1, "C6–H7": 1.09, "C6–C8": 1.38}, "bader_charge_e": -1.31, "bader_charges_e": {"C1": -0.47, "C2": -0.07, "H3": 0.06, "C4": -0.26, "H5": 0.05, "C6": -0.27, "H7": 0.11, "C8": -0.46}, "work_function_eV": {"clean": 5.2, "with_it": 4.59}, "d_band_centre_of_the_bonded_atoms_when_clean_eV": -1.38, "largest_move_of_a_slab_atom_Å": 0.16, "wavenumbers_cm-1": "461i 216 256 277 348 390 426 457 478 500 531 656 677 797 879 943 1014 1127 1156 1288 1298 2978 3026 3086", "structure_Å": "C1 0.00 0.00 1.26; C2 0.22 1.13 2.10; H3 0.86 1.08 2.99; C4 -0.34 2.41 1.70; H5 -0.12 3.26 2.36; C6 -2.32 2.28 1.60; H7 -2.58 2.71 2.57; C8 -2.65 1.11 0.94; Ru(s) -1.30 0.00 -0.25; Ru(s) 1.04 1.41 0.09; Ru(s) 0.90 -1.39 0.11; Ru(s) -1.27 2.75 -0.17; Ru(s) -3.93 2.77 0.09; Ru(s) -3.97 -0.08 0.05"}}, "run_times": ["a search for a fragment's poses with the learned potential PET-MAD (64 atoms): 624 s on 16 vCPUs (Intel Xeon).", "a search for a step's saddles with the learned potential PET-MAD (64 atoms): 1,031 s on 16 vCPUs (Intel Xeon).", "rev-vdW-DF2 search for a saddle and its ends in our DFT code, with the learned potential PET-MAD choosing the steps (64 atoms): 759 s on 16 vCPUs (Intel Xeon).", "rev-vdW-DF2 relaxation of a slab in our DFT code (56 atoms): 27 s on 16 vCPUs (AMD EPYC).", "rev-vdW-DF2 single point on a slab in our DFT code, with a search for lower electronic states, 3 runs (56 to 64 atoms): 19 to 232 s each on 16 vCPUs (AMD EPYC).", "r²SCAN+rVV10 single point on a slab in our DFT code, with a search for lower electronic states, 2 runs (56 to 64 atoms): 134 to 157 s each on 16 vCPUs (AMD EPYC, Intel Xeon).", "optB88-vdW single point on a slab in our DFT code, with a search for lower electronic states, 2 runs (56 to 64 atoms): 45 to 57 s each on 16 vCPUs (AMD EPYC, Intel Xeon).", "RPBE single point on a slab in our DFT code, with a search for lower electronic states, 2 runs (56 to 64 atoms): 28 to 65 s each on 16 vCPUs (AMD EPYC, Intel Xeon).", "searches for saddles and their ends with a learned potential, and not DFT (64 atoms): 11 s on one shared H100.", "rev-vdW-DF2 force constants of an adsorbate by finite differences in our DFT code, 2 runs (64 atoms): 255 to 391 s each on 16 vCPUs (AMD EPYC, Intel Xeon)."]}